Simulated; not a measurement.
{"formula": "CrP4", "space_group": "C2/c", "property": "relaxed structure and ground state", "method": {"name": "MS2", "program": "VASP 6.6.1", "in_general": "The crystal is relaxed with density functional theory in VASP, a plane-wave PAW code, using MS2, a meta-GGA functional, with spin. DFT starts from a learned potential's guess (PET-MAD or PET-OMat) where that lies near the starting structure, and from the starting structure too where the guess goes far. A few collinear magnetic orders are tried wherever a moment survives, and the relaxation keeps the starting symmetry unless such an order lowers it. All this is at 0 K, for perfectly ordered crystals, without zero-point energy, spin–orbit coupling, a Hubbard U or long-range dispersion forces. VASP gives the energies, forces and stresses, and our own optimiser moves the atoms and the cell, with the stress corrected for the finite cutoff. In our tests, runs on one structure settled in states up to 0.17 eV per atom apart, and volumes were up to 8% too small."}, "values": {"volume_Å3_per_atom": 15.48, "density_g_per_cm3": 3.77, "formation_energy_eV_per_atom": -0.311, "band_gap_eV": 0.29, "least_direct_gap_eV": 0.58, "magnetic_order": "antiferromagnetic", "net_spin_moment_μB_per_formula_unit": 0.0, "largest_atomic_spin_moment_μB": 1.36}, "structure": {"cell": {"a": 5.181, "b": 10.856, "c": 5.918, "beta": 111.51}, "sites": [["Cr", "4e", 0, 0.07, 0.25], ["P", "8f", 0.2264, 0.2721, 0.8124], ["P", "8f", 0.2265, 0.4147, 0.3171]], "relaxed_in": "MS2", "starting_structure": "a calculated one from the Materials Project", "before_relaxation": {"space_group": "C2/c", "cell": {"a": 5.174, "b": 10.696, "c": 5.725, "beta": 110.62}, "sites": [["Cr", "4e", 0, 0.061, 0.25], ["P", "8f", 0.2263, 0.2801, 0.8097], ["P", "8f", 0.2274, 0.4114, 0.3226]]}}, "notes_on_the_results": {"notes": ["Relaxed CrP₄: space group C2/c, 10 atoms in the primitive cell, 15.48 Å³ per atom, 3.77 g/cm³", "Neighbours: Cr has 6 P (2 at 2.33, 2 at 2.34 and 2 at 2.44 Å) [CrP₆ octahedron, angles 86 to 94°]. P1 has 3 P (1 at 2.19, 1 at 2.20 and 1 at 2.21 Å) and 1 Cr at 2.34 Å. P2 has 2 P at 2.18 and 2.21 Å and 2 Cr at 2.33 and 2.44 Å. The shortest Cr–Cr distance is 3.33 Å.", "Formation energy: −0.311 eV per atom, from antiferromagnetic bcc Cr (space group Im-3m) and black P (space group Cmce; measured enthalpies usually start from red P or else from white P, which lies higher).", "Magnetism: antiferromagnetic, with no net moment. Spins are opposed in all of the Cr–Cr pairs at 3.33 Å. The spins form alternating (1 0 −1) layers, 2.3 Å apart. The moments within atomic spheres, whose radii are about 0.4 of each atom's shortest bond and so grow with it, are Cr ±1.36 μB.", "This is the lowest state found from 22 collinear starts. On one structure close to the final one, rougher runs with fewer k-points give the states these energies in meV per Cr, by the share of Cr–Cr pairs that are opposed: this order (all at 3.33 Å and none at 5.01 Å), −152; all at 3.33 Å and all at 5.01 Å, −146; all at 3.33 Å and half at 5.01 Å, −146; parallel (1.8 μB on Cr), 0. With each relaxed and with the full k-points, this state lies 47 meV per Cr below parallel spins. The list leaves out further states, from +41 up. In the list, the state at 0 is a metal.", "Band gap (MS2): 0.29 eV, indirect. The least direct gap is 0.58 eV. That is in the zone of the magnetic cell, which is twice as large as the crystal's primitive cell and folds its bands."]}, "run_times": {"this_calculation": ["VASP, MS2 single point, 9 runs (10 atoms, light settings): from 3.4 min (192 k-points) to 2.4 h (180 k-points, spin-polarised) on 4 vCPUs, summing to 3.2 h.", "VASP, MS2 single point, 26 runs: from 2.8 min (10 atoms, 360 k-points) to 54 min (20 atoms, 90 k-points, spin-polarised, light settings) on 16 vCPUs, summing to 4.7 h.", "The learned potential PET-OMat, finite-difference Hessian to precondition DFT's relaxation, 6 runs: from 8 s to 13 s (both of those: 10 atoms) on 4 vCPUs, summing to 57 s.", "VASP, MS2 relaxation, 5 runs: from 12 min (10 atoms, 180 k-points, 6 steps) to 57 min (10 atoms, 120 k-points, spin-polarised, 8 steps) on 16 vCPUs (AMD EPYC), summing to 2.6 h.", "VASP, MS2 relaxation (10 atoms, 360 k-points, spin-polarised, 3 steps): 12 min on 32 vCPUs (AMD EPYC).", "VASP, MS2 single point with band energies (20 atoms, 80 k-points, bands at 157 k-points, spin-polarised): 49 min on 16 vCPUs (AMD EPYC).", "Together these used 151 vCPU-hours."]}}